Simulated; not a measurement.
{"material": "amorphous SnO₂ on Ge", "family": "amorphous insulators on silicon, germanium and other cubic channels", "design": {"channel": "Ge", "host": "Sn", "guest": null, "share": 0.2, "nitrogen": 0}, "what": "one periodic stack of amorphous SnO₂ and Ge(001), with two interfaces", "formula": "Sn45Ge88O106", "method": "A stack is periodic, with two abrupt interfaces on Ge(001), and has no native oxide, interlayer, hydrogen or fixed charge. The insulator has just enough extra anions to take the electrons of the faces' cut bonds. The insulator was melted and quenched between the faces by the learned potential PET-MAD, with every mass set to 25 u, under restraints that keep the channel whole, its back bonds free of anions, the anions apart and the film unpolarised. Then r²SCAN relaxed it for up to about eight steps at one k-point, with the channel's inner planes held, and lined up the two sides by the potentials at their atoms. The insulator's edges are medians over 6 cells of the glass alone, which PET-MAD quenched and r²SCAN relaxed. They are from PBE0 with 1/ε∞ of exact exchange, in one snapshot of PET-MAD's zero-point and 300 K vibrations. The channel's edges are HSE06's at r²SCAN's lattice, with the valence edge raised as spin–orbit coupling raises r²SCAN's. The code is our DFT code, but for the channel's lattice and spin–orbit shift and the glass's ε∞, which are VASP's.", "check_against_measurements": {"summary": "This method failed its check, against internal photoemission from one group on 12 channels and photoemission from seven groups on silicon. Between channels, a change in the insulator's conduction edge over the channel's valence edge was 0.68 eV off (root mean square), where 0.5 was allowed and predicting no change gives 0.70. A change of insulator was 0.69 eV off for electrons, against 0.64, and 0.87 for holes, against 0.92. Without silica, both were about twice as far off as predicting no change. Against internal photoemission, the conduction edges of insulators other than silica lay 0.5 eV too low on silicon, on average, and 0.5 eV too high on germanium. Barriers for holes were 0.7 eV too high on average, and Al₂O₃'s and HfO₂'s on silicon 0.9 to 2.3 eV too high. Nine of the alloy channels weren't compared, SiGe among them. The channel's gap, which the barrier for electrons subtracts, is unchecked, as are the density, the permittivity and the bonds.", "properties": {}}, "caveats": ["The potential feels no long-range field, and it sets where the ions near the interface end up, and so the interface's dipole. Melting eight pairs again in r²SCAN moved their mean barriers by up to 0.7 eV, and the standard errors leave that out.", "A stack has a gap if r²SCAN gives it over 0.3 eV at its one k-point. The others are averaged in, and the mean is unsound if they are the majority.", "By our own rule, a cell is partly crystallised if its cations' strongest Bragg peak is over half a perfect crystal's. Glassy ones have 0.15 to 0.4 of it, and some lie between.", "The hybrid's gaps of these glasses can miss those of real films by about 2 eV either way. Silica's is 9.9 eV against a measured 8.9 (Afanas'ev and Stesmans, 2000)."], "this_stack": {"electron_barrier_ev": null, "hole_barrier_ev": null, "r2scan_gap_at_one_k_point_ev": 0.232}, "mean_of_all_stacks": {"electron_barrier_ev": null, "hole_barrier_ev": null, "percent_with_a_gap": 40.0}, "partly_crystallised": false, "strongest_bragg_peak_of_the_cations": 0.325, "mean_atom_of_the_channel_faces": {"bonds_to_insulator_anions": 2.188, "bonds_to_insulator_cations": 0.0, "bonds_along_the_face": 0.0, "share_with_under_four_bonds": 0.0}, "largest_force_left_ev_angstrom": 0.131, "quench_ps": 14.7, "structure_from_learned_potential": {"lattice_angstrom": [[11.361, 0.0, 0.0], [0.0, 11.361, 0.0], [0.0, 0.0, 32.531]], "sites_fractional": [["Ge", 0.9804, 0.9787, 0.4438], ["Ge", 0.2746, 0.2583, 0.4328], ["Ge", 0.9946, 0.4997, 0.437], ["Ge", 0.202, 0.713, 0.4413], ["Ge", 0.5046, 0.0209, 0.43], ["Ge", 0.6725, 0.2533, 0.4559], ["Ge", 0.4643, 0.4759, 0.4334], ["Ge", 0.7685, 0.7645, 0.4385], ["Ge", 0.1187, 0.367, 0.3951], ["Ge", 0.376, 0.1296, 0.3848], ["Ge", 0.1173, 0.8731, 0.3961], ["Ge", 0.3542, 0.6217, 0.394], ["Ge", 0.6187, 0.3729, 0.3932], ["Ge", 0.8585, 0.1322, 0.4031], ["Ge", 0.6296, 0.8771, 0.3942], ["Ge", 0.8708, 0.6227, 0.393], ["Ge", 0.9921, 0.2395, 0.353], ["Ge", 0.2448, 0.9943, 0.3499], ["Ge", 0.9979, 0.7491, 0.3501], ["Ge", 0.2406, 0.4937, 0.3494], ["Ge", 0.5045, 0.252, 0.3463], ["Ge", 0.7553, 0.0032, 0.3514], ["Ge", 0.4962, 0.7479, 0.3529], ["Ge", 0.7478, 0.4982, 0.3505], ["Ge", 0.125, 0.125, 0.3056], ["Ge", 0.375, 0.375, 0.3056], ["Ge", 0.125, 0.625, 0.3056], ["Ge", 0.375, 0.875, 0.3056], ["Ge", 0.625, 0.125, 0.3056], ["Ge", 0.875, 0.375, 0.3056], ["Ge", 0.625, 0.625, 0.3056], ["Ge", 0.875, 0.875, 0.3056], ["Ge", 0.0, 0.0, 0.2619], ["Ge", 0.25, 0.25, 0.2619], ["Ge", 0.0, 0.5, 0.2619], ["Ge", 0.25, 0.75, 0.2619], ["Ge", 0.5, 0.0, 0.2619], ["Ge", 0.75, 0.25, 0.2619], ["Ge", 0.5, 0.5, 0.2619], ["Ge", 0.75, 0.75, 0.2619], ["Ge", 0.125, 0.375, 0.2183], ["Ge", 0.375, 0.125, 0.2183], ["Ge", 0.125, 0.875, 0.2183], ["Ge", 0.375, 0.625, 0.2183], ["Ge", 0.625, 0.375, 0.2183], ["Ge", 0.875, 0.125, 0.2183], ["Ge", 0.625, 0.875, 0.2183], ["Ge", 0.875, 0.625, 0.2183], ["Ge", 0.0, 0.25, 0.1746], ["Ge", 0.25, 0.0, 0.1746], ["Ge", 0.0, 0.75, 0.1746], ["Ge", 0.25, 0.5, 0.1746], ["Ge", 0.5, 0.25, 0.1746], ["Ge", 0.75, 0.0, 0.1746], ["Ge", 0.5, 0.75, 0.1746], ["Ge", 0.75, 0.5, 0.1746], ["Ge", 0.125, 0.125, 0.131], ["Ge", 0.375, 0.375, 0.131], ["Ge", 0.125, 0.625, 0.131], ["Ge", 0.375, 0.875, 0.131], ["Ge", 0.625, 0.125, 0.131], ["Ge", 0.875, 0.375, 0.131], ["Ge", 0.625, 0.625, 0.131], ["Ge", 0.875, 0.875, 0.131], ["Ge", 0.006, 0.9955, 0.0868], ["Ge", 0.2508, 0.2517, 0.0865], ["Ge", 0.0061, 0.4981, 0.084], ["Ge", 0.2528, 0.7502, 0.0838], ["Ge", 0.4998, 0.9948, 0.0867], ["Ge", 0.7565, 0.2498, 0.0876], ["Ge", 0.4988, 0.5006, 0.0852], ["Ge", 0.7545, 0.7486, 0.0856], ["Ge", 0.1417, 0.3785, 0.0375], ["Ge", 0.3806, 0.1277, 0.0446], ["Ge", 0.1509, 0.9026, 0.0407], ["Ge", 0.3682, 0.6121, 0.0373], ["Ge", 0.6408, 0.3815, 0.0449], ["Ge", 0.8791, 0.1216, 0.0447], ["Ge", 0.6224, 0.8703, 0.0429], ["Ge", 0.8955, 0.6405, 0.0404], ["Ge", 0.0269, 0.2175, 0.9995], ["Ge", 0.2753, 0.0517, 0.9822], ["Ge", 0.0272, 0.7784, 0.9953], ["Ge", 0.1997, 0.5375, 0.9792], ["Ge", 0.538, 0.2292, 0.0069], ["Ge", 0.7336, 0.0169, 0.0025], ["Ge", 0.5281, 0.72, 0.9976], ["Ge", 0.756, 0.5208, 0.0006], ["O", 0.9186, 0.8428, 0.6777], ["Sn", 0.9216, 0.6783, 0.8561], ["O", 0.9236, 0.9133, 0.599], ["O", 0.2071, 0.4246, 0.615], ["O", 0.4055, 0.0301, 0.7931], ["O", 0.7749, 0.2129, 0.496], ["O", 0.6289, 0.581, 0.7872], ["O", 0.2622, 0.5086, 0.7316], ["O", 0.2952, 0.8756, 0.8727], ["O", 0.9952, 0.4075, 0.7193], ["Sn", 0.7285, 0.9274, 0.8363], ["Sn", 0.951, 0.0954, 0.6122], ["Sn", 0.7474, 0.2082, 0.8509], ["O", 0.4328, 0.4428, 0.6702], ["Sn", 0.6821, 0.4544, 0.9004], ["O", 0.8483, 0.4333, 0.7918], ["Sn", 0.9086, 0.8106, 0.7395], ["Sn", 0.7763, 0.566, 0.597], ["Sn", 0.3932, 0.0553, 0.6823], ["O", 0.2744, 0.5377, 0.8503], ["O", 0.1538, 0.8058, 0.6086], ["O", 0.0501, 0.0341, 0.8884], ["O", 0.8021, 0.713, 0.6293], ["Sn", 0.5958, 0.8366, 0.7333], ["Sn", 0.7079, 0.0888, 0.5409], ["O", 0.2331, 0.1794, 0.8562], ["O", 0.7519, 0.4943, 0.7076], ["O", 0.4223, 0.8896, 0.7178], ["O", 0.63, 0.2804, 0.7998], ["O", 0.141, 0.6714, 0.9959], ["O", 0.4715, 0.2916, 0.9638], ["O", 0.8514, 0.1657, 0.567], ["O", 0.9767, 0.2447, 0.946], ["Sn", 0.3676, 0.7528, 0.6711], ["O", 0.0305, 0.2386, 0.4922], ["O", 0.5104, 0.7586, 0.9461], ["Sn", 0.9746, 0.3237, 0.7768], ["O", 0.286, 0.2433, 0.5375], ["O", 0.3638, 0.3543, 0.8857], ["O", 0.0971, 0.3347, 0.8833], ["Sn", 0.674, 0.0976, 0.6861], ["Sn", 0.9946, 0.759, 0.6263], ["O", 0.2593, 0.9864, 0.5458], ["O", 0.4468, 0.0536, 0.8841], ["O", 0.2876, 0.1606, 0.9377], ["O", 0.6521, 0.9078, 0.6782], ["Sn", 0.1466, 0.1258, 0.5139], ["O", 0.4912, 0.4772, 0.5485], ["O", 0.0229, 0.3616, 0.5644], ["O", 0.8226, 0.3554, 0.8782], ["Sn", 0.9645, 0.4129, 0.9184], ["O", 0.6454, 0.0783, 0.8238], ["O", 0.6622, 0.6407, 0.991], ["Sn", 0.2372, 0.3608, 0.8398], ["Sn", 0.7989, 0.5769, 0.7619], ["O", 0.0992, 0.6031, 0.457], ["Sn", 0.5346, 0.1371, 0.7786], ["O", 0.2393, 0.0327, 0.7145], ["O", 0.5686, 0.1371, 0.4597], ["Sn", 0.405, 0.5287, 0.8982], ["O", 0.0515, 0.909, 0.7472], ["O", 0.286, 0.5818, 0.9374], ["O", 0.5943, 0.3554, 0.4918], ["O", 0.9583, 0.6228, 0.5827], ["Sn", 0.2495, 0.7158, 0.8427], ["Sn", 0.1127, 0.1502, 0.6928], ["O", 0.3486, 0.9345, 0.9586], ["O", 0.2472, 0.7518, 0.491], ["O", 0.0171, 0.1636, 0.7452], ["O", 0.5337, 0.5763, 0.4669], ["O", 0.1328, 0.3645, 0.7922], ["O", 0.5161, 0.4278, 0.7382], ["O", 0.5424, 0.4989, 0.8537], ["O", 0.2868, 0.1215, 0.6325], ["O", 0.4172, 0.3206, 0.5965], ["Sn", 0.1254, 0.1767, 0.9108], ["O", 0.9877, 0.5647, 0.8925], ["Sn", 0.5979, 0.6862, 0.8412], ["O", 0.4397, 0.1933, 0.7277], ["O", 0.1109, 0.1277, 0.579], ["O", 0.3751, 0.3609, 0.4598], ["O", 0.3826, 0.6506, 0.6223], ["O", 0.8559, 0.8376, 0.8709], ["Sn", 0.4501, 0.2164, 0.9104], ["O", 0.1697, 0.9934, 0.8028], ["O", 0.6841, 0.9311, 0.581], ["O", 0.4289, 0.6953, 0.8686], ["Sn", 0.5821, 0.5228, 0.6911], ["O", 0.8032, 0.0534, 0.8768], ["O", 0.0797, 0.4496, 0.9632], ["O", 0.0524, 0.9895, 0.4913], ["O", 0.3747, 0.3464, 0.7946], ["O", 0.8007, 0.9546, 0.9597], ["O", 0.8908, 0.8519, 0.4527], ["O", 0.8007, 0.4601, 0.9503], ["O", 0.983, 0.2339, 0.6557], ["Sn", 0.2332, 0.8841, 0.7505], ["O", 0.5196, 0.6886, 0.701], ["O", 0.6222, 0.5135, 0.6294], ["O", 0.8964, 0.4455, 0.4744], ["Sn", 0.5356, 0.4276, 0.7983], ["Sn", 0.4463, 0.8766, 0.909], ["Sn", 0.462, 0.2985, 0.5337], ["Sn", 0.0016, 0.0395, 0.7913], ["O", 0.6175, 0.8238, 0.7967], ["O", 0.7458, 0.2473, 0.7055], ["Sn", 0.1164, 0.5733, 0.7121], ["O", 0.7396, 0.6104, 0.8708], ["O", 0.6123, 0.2735, 0.8884], ["O", 0.6636, 0.6551, 0.5594], ["O", 0.0802, 0.7411, 0.8383], ["O", 0.3524, 0.9111, 0.6426], ["Sn", 0.6366, 0.5308, 0.5133], ["O", 0.6272, 0.0289, 0.7414], ["Sn", 0.3056, 0.0279, 0.8416], ["O", 0.0023, 0.8185, 0.9437], ["O", 0.7179, 0.7063, 0.4869], ["O", 0.6039, 0.8473, 0.874], ["O", 0.2488, 0.1365, 0.4642], ["Sn", 0.8633, 0.3545, 0.6823], ["Sn", 0.4445, 0.4918, 0.6099], ["Sn", 0.7715, 0.8859, 0.6338], ["O", 0.9741, 0.6426, 0.738], ["O", 0.6302, 0.1214, 0.982], ["O", 0.4125, 0.9325, 0.4598], ["O", 0.8753, 0.4465, 0.6306], ["O", 0.5521, 0.1574, 0.5497], ["O", 0.2259, 0.2796, 0.6912], ["O", 0.114, 0.0951, 0.9757], ["Sn", 0.9157, 0.9497, 0.9148], ["O", 0.8522, 0.7035, 0.8007], ["O", 0.481, 0.8023, 0.5393], ["Sn", 0.0437, 0.4823, 0.6061], ["O", 0.2175, 0.7451, 0.7057], ["Sn", 0.3509, 0.8743, 0.5115], ["O", 0.5461, 0.5058, 0.9329], ["Sn", 0.3522, 0.3577, 0.7236], ["Sn", 0.2104, 0.9697, 0.6078], ["O", 0.532, 0.1159, 0.6537], ["O", 0.8543, 0.9404, 0.7868], ["Sn", 0.6517, 0.8178, 0.5328], ["O", 0.7485, 0.7361, 0.7305], ["Sn", 0.9047, 0.3251, 0.5213], ["O", 0.7702, 0.4505, 0.5468], ["O", 0.8015, 0.0618, 0.6461], ["O", 0.0648, 0.6011, 0.6541], ["Sn", 0.2473, 0.2627, 0.5978], ["O", 0.3072, 0.7746, 0.7892], ["O", 0.9087, 0.1888, 0.8137], ["O", 0.6981, 0.9587, 0.5005], ["O", 0.078, 0.0243, 0.6505]]}, "structure_after_r2scan": {"lattice_angstrom": [[11.361, 0.0, 0.0], [0.0, 11.361, 0.0], [0.0, 0.0, 32.531]], "sites_fractional": [["Ge", 0.977, 0.9758, 0.4455], ["Ge", 0.2707, 0.258, 0.4339], ["Ge", 0.9917, 0.5026, 0.4376], ["Ge", 0.2, 0.713, 0.4422], ["Ge", 0.5022, 0.022, 0.4313], ["Ge", 0.6618, 0.2581, 0.458], ["Ge", 0.4578, 0.4757, 0.4352], ["Ge", 0.7643, 0.7667, 0.4396], ["Ge", 0.1156, 0.3679, 0.3967], ["Ge", 0.3736, 0.1299, 0.3864], ["Ge", 0.1164, 0.8732, 0.3961], ["Ge", 0.3531, 0.6233, 0.3938], ["Ge", 0.615, 0.3751, 0.3935], ["Ge", 0.8642, 0.1274, 0.401], ["Ge", 0.6271, 0.8791, 0.3953], ["Ge", 0.8674, 0.6249, 0.3942], ["Ge", 0.9926, 0.2411, 0.3525], ["Ge", 0.2438, 0.995, 0.35], ["Ge", 0.9961, 0.7492, 0.3506], ["Ge", 0.239, 0.493, 0.3501], ["Ge", 0.5025, 0.2505, 0.3469], ["Ge", 0.7537, 0.0027, 0.3516], ["Ge", 0.4962, 0.7489, 0.3528], ["Ge", 0.7476, 0.4989, 0.3505], ["Ge", 0.125, 0.125, 0.3056], ["Ge", 0.375, 0.375, 0.3056], ["Ge", 0.125, 0.625, 0.3056], ["Ge", 0.375, 0.875, 0.3056], ["Ge", 0.625, 0.125, 0.3056], ["Ge", 0.875, 0.375, 0.3056], ["Ge", 0.625, 0.625, 0.3056], ["Ge", 0.875, 0.875, 0.3056], ["Ge", 0.0, 0.0, 0.2619], ["Ge", 0.25, 0.25, 0.2619], ["Ge", 0.0, 0.5, 0.2619], ["Ge", 0.25, 0.75, 0.2619], ["Ge", 0.5, 0.0, 0.2619], ["Ge", 0.75, 0.25, 0.2619], ["Ge", 0.5, 0.5, 0.2619], ["Ge", 0.75, 0.75, 0.2619], ["Ge", 0.125, 0.375, 0.2183], ["Ge", 0.375, 0.125, 0.2183], ["Ge", 0.125, 0.875, 0.2183], ["Ge", 0.375, 0.625, 0.2183], ["Ge", 0.625, 0.375, 0.2183], ["Ge", 0.875, 0.125, 0.2183], ["Ge", 0.625, 0.875, 0.2183], ["Ge", 0.875, 0.625, 0.2183], ["Ge", 0.0, 0.25, 0.1746], ["Ge", 0.25, 0.0, 0.1746], ["Ge", 0.0, 0.75, 0.1746], ["Ge", 0.25, 0.5, 0.1746], ["Ge", 0.5, 0.25, 0.1746], ["Ge", 0.75, 0.0, 0.1746], ["Ge", 0.5, 0.75, 0.1746], ["Ge", 0.75, 0.5, 0.1746], ["Ge", 0.125, 0.125, 0.131], ["Ge", 0.375, 0.375, 0.131], ["Ge", 0.125, 0.625, 0.131], ["Ge", 0.375, 0.875, 0.131], ["Ge", 0.625, 0.125, 0.131], ["Ge", 0.875, 0.375, 0.131], ["Ge", 0.625, 0.625, 0.131], ["Ge", 0.875, 0.875, 0.131], ["Ge", 0.0052, 0.997, 0.087], ["Ge", 0.2489, 0.2548, 0.0872], ["Ge", 0.0011, 0.5009, 0.0851], ["Ge", 0.2527, 0.7516, 0.0839], ["Ge", 0.4969, 0.9972, 0.0876], ["Ge", 0.7523, 0.2533, 0.0887], ["Ge", 0.4954, 0.5044, 0.0861], ["Ge", 0.7528, 0.7503, 0.0852], ["Ge", 0.1305, 0.3784, 0.0396], ["Ge", 0.3799, 0.1335, 0.0459], ["Ge", 0.1469, 0.9013, 0.04], ["Ge", 0.3587, 0.6072, 0.0376], ["Ge", 0.6377, 0.3868, 0.0458], ["Ge", 0.8709, 0.1208, 0.0467], ["Ge", 0.6152, 0.8702, 0.0431], ["Ge", 0.8948, 0.6413, 0.0392], ["Ge", 0.0133, 0.223, 0.0034], ["Ge", 0.2649, 0.0495, 0.9887], ["Ge", 0.0309, 0.7721, 0.9952], ["Ge", 0.1786, 0.5297, 0.9848], ["Ge", 0.5345, 0.2351, 0.0091], ["Ge", 0.725, 0.0184, 0.0052], ["Ge", 0.5155, 0.7181, 0.0001], ["Ge", 0.7479, 0.5281, 0.0018], ["O", 0.9063, 0.8456, 0.6798], ["Sn", 0.9109, 0.6817, 0.8588], ["O", 0.9125, 0.9165, 0.6011], ["O", 0.1945, 0.4275, 0.6159], ["O", 0.3943, 0.0349, 0.7964], ["O", 0.768, 0.2168, 0.4968], ["O", 0.6145, 0.5843, 0.7899], ["O", 0.2489, 0.5103, 0.7325], ["O", 0.2867, 0.8773, 0.8755], ["O", 0.984, 0.4091, 0.7219], ["Sn", 0.7153, 0.9286, 0.8393], ["Sn", 0.94, 0.0989, 0.6143], ["Sn", 0.737, 0.2086, 0.8544], ["O", 0.4222, 0.4439, 0.6716], ["Sn", 0.6704, 0.4542, 0.9019], ["O", 0.8288, 0.4329, 0.7921], ["Sn", 0.896, 0.8136, 0.742], ["Sn", 0.7648, 0.5694, 0.5987], ["Sn", 0.3803, 0.0587, 0.6845], ["O", 0.26, 0.5391, 0.8548], ["O", 0.1415, 0.8102, 0.611], ["O", 0.0368, 0.039, 0.8936], ["O", 0.7902, 0.7161, 0.6311], ["Sn", 0.5827, 0.8397, 0.7358], ["Sn", 0.6998, 0.0922, 0.542], ["O", 0.2146, 0.18, 0.8588], ["O", 0.7395, 0.4991, 0.7093], ["O", 0.4094, 0.8935, 0.7207], ["O", 0.6134, 0.2836, 0.803], ["O", 0.1584, 0.6843, 0.9862], ["O", 0.4665, 0.296, 0.966], ["O", 0.8416, 0.1675, 0.5687], ["O", 0.9661, 0.2522, 0.9502], ["Sn", 0.3536, 0.7548, 0.6731], ["O", 0.0249, 0.2423, 0.4942], ["O", 0.4772, 0.7462, 0.9483], ["Sn", 0.9595, 0.3261, 0.7798], ["O", 0.277, 0.2464, 0.5397], ["O", 0.3637, 0.3499, 0.8836], ["O", 0.0949, 0.3394, 0.8917], ["Sn", 0.6622, 0.1001, 0.688], ["Sn", 0.9826, 0.7619, 0.6284], ["O", 0.2511, 0.9876, 0.5473], ["O", 0.4363, 0.0558, 0.8867], ["O", 0.2794, 0.1603, 0.9415], ["O", 0.6404, 0.9104, 0.6801], ["Sn", 0.1399, 0.1286, 0.5155], ["O", 0.4816, 0.4807, 0.5502], ["O", 0.0089, 0.3651, 0.5663], ["O", 0.8124, 0.3551, 0.8809], ["Sn", 0.9523, 0.4183, 0.9222], ["O", 0.6364, 0.0804, 0.8257], ["O", 0.6532, 0.6463, 0.9912], ["Sn", 0.2222, 0.3625, 0.8444], ["Sn", 0.7836, 0.5806, 0.7645], ["O", 0.0978, 0.6039, 0.4577], ["Sn", 0.524, 0.1394, 0.781], ["O", 0.2265, 0.0362, 0.7166], ["O", 0.5613, 0.1395, 0.462], ["Sn", 0.3918, 0.5256, 0.902], ["O", 0.0399, 0.9099, 0.7504], ["O", 0.265, 0.5046, 0.9415], ["O", 0.5853, 0.3584, 0.4941], ["O", 0.9468, 0.627, 0.5844], ["Sn", 0.239, 0.7176, 0.8453], ["Sn", 0.0993, 0.1543, 0.6956], ["O", 0.3482, 0.9408, 0.963], ["O", 0.2418, 0.7536, 0.4921], ["O", 0.0071, 0.1663, 0.7486], ["O", 0.5236, 0.578, 0.4688], ["O", 0.1124, 0.3744, 0.7985], ["O", 0.5037, 0.4323, 0.7403], ["O", 0.5308, 0.5012, 0.856], ["O", 0.2793, 0.1233, 0.6332], ["O", 0.4069, 0.3246, 0.5982], ["Sn", 0.1164, 0.1782, 0.9165], ["O", 0.9794, 0.5471, 0.8838], ["Sn", 0.5844, 0.6872, 0.8444], ["O", 0.4269, 0.1952, 0.7301], ["O", 0.1003, 0.1293, 0.5802], ["O", 0.3682, 0.3629, 0.4616], ["O", 0.3681, 0.6523, 0.6243], ["O", 0.8437, 0.8391, 0.8735], ["Sn", 0.4396, 0.2169, 0.9141], ["O", 0.1605, 0.9945, 0.8053], ["O", 0.6757, 0.9341, 0.5821], ["O", 0.4146, 0.6931, 0.8714], ["Sn", 0.5697, 0.5258, 0.6929], ["O", 0.7905, 0.0536, 0.88], ["O", 0.0304, 0.4859, 0.9713], ["O", 0.0466, 0.9917, 0.4932], ["O", 0.3564, 0.354, 0.7957], ["O", 0.7858, 0.9545, 0.9614], ["O", 0.8853, 0.8529, 0.4557], ["O", 0.7869, 0.4661, 0.9511], ["O", 0.9698, 0.2372, 0.6581], ["Sn", 0.2223, 0.8872, 0.753], ["O", 0.5065, 0.6915, 0.7027], ["O", 0.6106, 0.5186, 0.6309], ["O", 0.8924, 0.4504, 0.4755], ["Sn", 0.5196, 0.4303, 0.8006], ["Sn", 0.4351, 0.8793, 0.9129], ["Sn", 0.4524, 0.3021, 0.5357], ["Sn", 0.99, 0.0408, 0.7948], ["O", 0.6041, 0.8253, 0.7999], ["O", 0.7311, 0.2518, 0.7059], ["Sn", 0.1027, 0.5769, 0.7143], ["O", 0.7274, 0.6129, 0.8733], ["O", 0.6032, 0.2733, 0.8917], ["O", 0.6533, 0.6593, 0.5609], ["O", 0.0703, 0.7479, 0.8431], ["O", 0.3397, 0.9131, 0.6449], ["Sn", 0.6265, 0.5346, 0.5151], ["O", 0.616, 0.0317, 0.7435], ["Sn", 0.2938, 0.0314, 0.8449], ["O", 0.9878, 0.8152, 0.9449], ["O", 0.709, 0.7104, 0.488], ["O", 0.5906, 0.8481, 0.8779], ["O", 0.2446, 0.1379, 0.4665], ["Sn", 0.851, 0.36, 0.6847], ["Sn", 0.4335, 0.4958, 0.6116], ["Sn", 0.7599, 0.8891, 0.6358], ["O", 0.9598, 0.6455, 0.7396], ["O", 0.6237, 0.1247, 0.9846], ["O", 0.4132, 0.9303, 0.4614], ["O", 0.8634, 0.4502, 0.6324], ["O", 0.5477, 0.1661, 0.5528], ["O", 0.217, 0.2801, 0.6922], ["O", 0.1046, 0.1042, 0.98], ["Sn", 0.9035, 0.9502, 0.918], ["O", 0.8429, 0.7049, 0.8031], ["O", 0.4728, 0.8087, 0.5416], ["Sn", 0.0314, 0.4863, 0.6075], ["O", 0.2049, 0.7473, 0.7082], ["Sn", 0.3434, 0.8776, 0.5123], ["O", 0.5364, 0.508, 0.9348], ["Sn", 0.3404, 0.3605, 0.7259], ["Sn", 0.2005, 0.973, 0.6092], ["O", 0.5196, 0.1184, 0.6561], ["O", 0.8411, 0.9433, 0.7893], ["Sn", 0.6432, 0.8216, 0.5338], ["O", 0.7352, 0.7402, 0.7332], ["Sn", 0.8966, 0.3295, 0.5216], ["O", 0.7604, 0.4551, 0.5479], ["O", 0.7906, 0.0644, 0.6482], ["O", 0.0539, 0.6042, 0.6558], ["Sn", 0.2377, 0.2655, 0.6001], ["O", 0.2929, 0.7723, 0.7912], ["O", 0.8946, 0.1912, 0.8168], ["O", 0.6893, 0.9628, 0.5017], ["O", 0.0685, 0.0296, 0.6521]]}, "definitions": "The barrier for holes is the channel's valence edge less the insulator's, and that for electrons is the insulator's conduction edge less the channel's. By our own rule, the glass's valence edge passes over one filled level for every 20 anions, which in oxides usually puts it 0.2 to 0.7 eV under the highest, and with nitrogen can put it further. Its conduction edge passes over up to as many empty levels that are spread over fewer than ten atoms.", "notes_on_the_results": {"why_null": "Most of this design's stacks have no gap, so charge can cross their interfaces and pin the line-up. The mean barriers are left null, as are those of each stack with no gap."}, "run_times": ["r²SCAN and HSE06 on the channel's crystal in our DFT code (8 atoms): 44 s on 16 vCPUs (Intel Xeon).", "melt, quench and vibrations of the glass with PET-MAD, 6 runs (111 atoms): 838 to 2,584 s each on 4 vCPUs (AMD EPYC, Intel Xeon).", "r²SCAN relaxation of the glass in our DFT code, 6 runs (111 atoms): 96 to 337 s each on 16 vCPUs (AMD EPYC).", "levels of the glass in our DFT code, once with HSE06 and twice with dielectric-dependent PBE0, 6 runs (111 atoms): 281 to 1,157 s each on 16 vCPUs (AMD EPYC, Intel Xeon).", "melt and quench of the insulator on the channel with PET-MAD, 10 runs (239 atoms): 594 to 1,712 s each on 16 vCPUs (AMD EPYC, Intel Xeon).", "r²SCAN relaxation of the stack in our DFT code, 10 runs (239 atoms): 266 to 668 s each on 16 vCPUs (AMD EPYC, Intel Xeon)."]}